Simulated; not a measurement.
{"property": "core-level binding energies and their shifts (XPS)", "surface": "fluorinated rutile TiO₂(110), with 5.2 terminal F and 5.2 bridging F per nm²", "species": "MeOH (methanol), adsorbed whole. Its O is bonded to 1 Ti of the surface. It donates 1 hydrogen bond.", "structure_from": "r²SCAN+rVV10 in our DFT code relaxed it, after a search with a learned potential. It's the lowest structure found in which the adsorbate stays whole, and its reactions, which may lead lower, weren't searched for. In that functional it lies at -0.60 eV from the clean slab and the free adsorbate.", "series": ["Core levels after adsorption of water and the alcohols, ROH, on fluorinated rutile TiO₂(110), with 5.2 terminal F and 5.2 bridging F per nm², changing the group R", "Core levels after adsorption of MeOH on rutile TiO₂(110), changing how the surface is ended"], "slab": "The slab was cut from the bulk crystal, with 3 trilayers, of which the lowest is held. Some of the top layer's O were each exchanged for two F, at places that were sought with the learned potential PET-MAD and ranked in r²SCAN+rVV10. Its back has split water, which stands in for the crystal below. Here its cell has 73 O, 16 H, 36 Ti, 12 F and C in all, on 1.15 nm², which makes 0.87 of the added species per nm². Binding on this face swings with the number of layers. On the bare slab, split water is bound about 0.1 eV (8%) more strongly than the mean for six and seven layers, and NH₃ within 2% of it. The slab's highest filled level lies in its lower half, about 0.3 eV inside the upper half's gap. The slab's lowest empty level lies in its lower half, about 0.2 eV inside the upper half's gap. This is the ordered form. One in which a few F have changed places with in-plane O is lower by about 0.01 eV for each F. The clean face is metastable, as a rearranged form of a slab of 132 atoms lies about 0.5 eV lower in r²SCAN+rVV10.", "definition": "A binding energy is the energy that takes one electron out of that atom's core shell, with the other electrons relaxed and the nuclei held, as in the main line of an X-ray photoelectron spectrum (XPS). It counts from the clean face's vacuum level, with the substrate's own lines held where they are on the clean face, as spectra are aligned in practice. A measured spectrum counts from the sample's Fermi level, and so lies several eV lower, so it's the distances between the lines here, the substrate's included, that compare with one. A shift is this line less the other, so that a positive one is a higher binding energy. Its initial-state part is the change in the depth of the shell's Kohn–Sham level without a hole, and its final-state part is the rest, which is negative where the hole is better screened. Satellites, multiplets and vibrations are left out.", "method": "Plane-wave PAW DFT in VASP 6.6.1, in r²SCAN, HSE06 and PBEsol, all on that one structure, with a cutoff of 450 eV, real-space projectors, Gaussian smearing of 0.05 eV, a shifted 2×2 mesh, and the Coulomb kernel cut off across the vacuum. The PAW files are O, H, Ti_sv, F and C. Each energy is the difference of two self-consistent total energies, with and without the hole (ΔSCF). The hole is spherical and has no spin, and the rest of the core is frozen. The runs have no spin. The electron leaves the slab. Our own classical correction turns the thin slab, with a hole in every cell, into a thick solid with one hole. It treats the hole as a charge in a layered dielectric (after Komsa and Pasquarello, Phys. Rev. Lett. 110, 095505, 2013), whose permittivity is the slab's own answer to a field in r²SCAN. With a hole the bands' fillings are held, with few or no empty bands, so VASP's warnings of too few bands and of their order are expected. The energy is minimised until a step gains under 3 meV, or for at most 16 steps (twice, if those still gain over 30), in PBEsol from the ground state's orbitals, and then in each other functional from the last one's. That aims at the state which grows out of the ground state, though where the hole pulls an empty level down, electrons can drift into it. HSE06 took one point of that mesh, plus r²SCAN's change from there to the whole mesh. Charges are Bader's, from critic2, and count the hole's own. They're only a rough guide to a shift, since a hole makes its atom's basin swell, and the border between two atoms of one element moves easily. So a species' gain of Bader electrons overstates what the hole draws from the slab, most of all where its atom is bonded to the surface. A bond here is a distance within about 0.4 Å of the sum of two covalent radii.", "scale": "The calculation gives only differences, so each functional is made to match one measured line of each element, which no shift depends on: O 1s at 539.9 eV in H2O gas (as given by Ozaki et al., 2016); C 1s at 290.84 eV in CH4 gas (as given by Wang and Chong, 2025); Ti 2p3/2 at 453.8 eV from the Fermi level in titanium (as given by the X-Ray Data Booklet), with HSE06 made to match r²SCAN on TiCl4 gas instead. ", "known_errors": "Our lab check was on OH, water and small molecules on oxides, half of them on TiO₂. r²SCAN missed 14 measured shifts between two lines of one element in one sample by 0.30 eV on average, or 11% of their mean size (HSE06 by 0.31 eV and PBEsol by 0.29 eV), and by 1.1 at most, and had the right sign in 14 of the 14 of 0.2 eV or more. It missed 4 distances between lines of unlike elements by 0.34 eV on average, or 0.16% (HSE06 by 0.26 eV and PBEsol by 0.53 eV), and by 0.5 at most. That met our own marks. It had no case like this one, with such a species on this sort of substrate, so these values' errors may be larger. A transition metal's own line in a compound is less sure: r²SCAN missed 6 measured shifts of Ti, Cr, Fe and Co between gases by 0.45 eV on average, or 18% (HSE06 by 0.30 eV). The scale of Ti is set in a metallic crystal, and carries over to other materials less well. On such scales r²SCAN's binding energies of gases were off from measurements by -0.1 to +0.1 eV for Sn, -1.2 to -0.3 eV for Ti, -1.1 to -0.3 eV for Cr, +0.3 to +0.4 eV for Fe and +0.2 to +0.9 eV for Co (at most 0.3%), and no other element was tested. A distance between such a line and another element's has that error too, and shifts between like compounds should be surer. On the molecules by which we chose the PAW files, r²SCAN's shifts differed on average from those of all-electron PySCF, whose whole core relaxes, by 0.03 eV for O (2%; 8 molecules; 0.05 eV in the final-state part alone), 0.05 eV for C (1%; 10 molecules; 0.03 eV in the final-state part alone) and 0.09 eV for Ti (3%; 3 molecules; 0.10 eV in the final-state part alone). In tests on a few insulators and semiconductors, a line moved by 0.03 eV on average and 0.16 at most with the holes twice as far apart, at the same coverage (21 holes, in PBEsol); by 0.03 eV on average and 0.10 at most with a thicker slab (9 holes, in PBEsol); by 0.01 eV on average and 0.08 at most with a finer k-mesh (15 holes, in PBEsol); by 0.03 eV on average and 0.13 at most with a cutoff of 600 eV and exact projectors (9 holes, in r²SCAN). Between our thin slabs of one compound, the distance of the substrate's own lines from each other varies by up to about 0.4 eV (0.7 in SrTiO₃). No shift of a surface species from a free molecule was checked against measurements, and such a one also has the error of the face's vacuum level. The lines are for this coverage, and include the field of the species in the other cells. In three PBEsol tests outside metals, a quarter of the coverage moved a line by 0.14 to 0.37 eV, or 14 to 27% of the species' change to the vacuum level. A line also depends on its structure: bonds 0.02 Å shorter moved one molecule's Hf 4f by 0.22 eV.", "substrate": {"about": "Its own lines are of a hole on one atom near the clean slab's middle, which is only 5 Å under its outermost atoms, moved by their initial-state shifts to the mean of that element's atoms there.", "binding_energy_eV": {"Ti 2p3/2": {"r²SCAN": 465.08, "HSE06": 465.5, "PBEsol": 464.52}, "O 1s": {"r²SCAN": 537.08, "HSE06": 537.23, "PBEsol": 537.04}}, "standard_deviation_of_those_atoms'_levels_in_r²SCAN_eV": {"Ti": 0.19, "O": 0.19}, "electronic_permittivity_in_the_slab's_middle_in_r²SCAN": 6.1, "change_of_the_vacuum_level_from_the_clean_face's_in_r²SCAN_eV": -0.86}, "lines": [{"line": "O 1s", "atom": "O1", "which_is": "O in MeOH, bonded to H and C, and to Ti of the surface", "atoms_like_it_with_itself": 1, "bond_lengths_ang": {"H": [0.98], "C": [1.44], "surface Ti": [2.18]}, "hydrogen_bonds": ["donated to F, 1.71 Å from the H"], "height_over_the_clean_face's_outermost_heavy_atom_ang": 0.5, "binding_energy_eV": {"r²SCAN": 539.64, "HSE06": 539.73, "PBEsol": 539.6}, "shifts": [{"from": "the substrate's own line", "eV": {"r²SCAN": 2.56, "HSE06": 2.5, "PBEsol": 2.55}, "initial-state_part_in_r²SCAN_eV": 0.71, "final-state_part_in_r²SCAN_eV": 1.85}, {"from": "free MeOH's O bonded to H and C", "eV": {"r²SCAN": 0.54, "HSE06": 0.63, "PBEsol": 0.42}, "initial-state_part_in_r²SCAN_eV": 2.94, "final-state_part_in_r²SCAN_eV": -2.4}], "in_r²SCAN": {"bader_charge_without_and_with_the_hole_e": [-1.19, -0.76], "species'_gain_of_bader_electrons_with_the_hole": 0.23, "correction_for_the_hole's_images_already_included_eV": 2.94}}, {"line": "C 1s", "atom": "C2", "which_is": "C in MeOH, bonded to 3 H and O", "atoms_like_it_with_itself": 1, "bond_lengths_ang": {"H": [1.09, 1.09, 1.09], "O": [1.44]}, "height_over_the_clean_face's_outermost_heavy_atom_ang": 1.6, "binding_energy_eV": {"r²SCAN": 292.93, "HSE06": 293.02, "PBEsol": 292.79}, "shifts": [{"from": "free MeOH's C bonded to 3 H and O", "eV": {"r²SCAN": 0.43, "HSE06": 0.5, "PBEsol": 0.31}, "initial-state_part_in_r²SCAN_eV": 1.94, "final-state_part_in_r²SCAN_eV": -1.51}], "in_r²SCAN": {"bader_charge_without_and_with_the_hole_e": [0.43, -0.59], "species'_gain_of_bader_electrons_with_the_hole": 0.16, "correction_for_the_hole's_images_already_included_eV": 3.17}}, {"line": "Ti 2p3/2", "atom": "Ti3", "which_is": "surface Ti bonded to 4 O and 2 F, and to O of the species", "atoms_like_it_with_itself": 1, "bond_lengths_ang": {"O": [1.79, 2.1, 2.1, 2.1], "F": [1.96, 1.96], "species O": [2.18]}, "height_over_the_clean_face's_outermost_heavy_atom_ang": -1.5, "doubt": "Its energy was slow to settle, probably as electrons drifted into a level that the hole pulls down. So every functional's value may include some or all of that transfer, and a measured line may be split, or lie higher. The functionals differ by over 1 eV, which is far more than usual.", "binding_energy_eV": {"r²SCAN": 465.84, "HSE06": 466.31, "PBEsol": 465.23}, "shifts": [{"from": "the substrate's own line", "eV": {"r²SCAN": 0.76, "HSE06": 0.8, "PBEsol": 0.72}, "initial-state_part_in_r²SCAN_eV": 0.76, "final-state_part_in_r²SCAN_eV": 0.0}], "in_r²SCAN": {"bader_charge_without_and_with_the_hole_e": [2.36, 2.13], "correction_for_the_hole's_images_already_included_eV": 2.61}}], "agreement_of_the_functionals": {"shifts_whose_sign_they_agree_on": 4, "shifts_whose_sign_they_disagree_on": 0, "their_mean_span": "0.14 eV, or 13% of the shifts' mean size"}, "clean_face's_top_atoms'_binding_energies_in_r²SCAN_eV": ["Ti bonded to F and 5 O, 1.8 Å deep: 465.39", "O bonded to 3 Ti, 1.9 Å deep: 537.47", "Ti bonded to 4 O and 2 F, 1.9 Å deep: 465.72", "O bonded to 3 Ti, 3.1 Å deep: 537.84"], "structure": {"about": "In Å, with z along the outward normal. The atoms with lines are numbered, and the rest of the species and the slab's nearest atoms follow.", "cell_ang": [[10.972, 0.0, 0.0], [3.312, 10.46, 0.0], [0.0, 0.0, 24.0]], "atoms": ["O1 0.00 0.00 0.00", "C2 0.66 -0.58 1.14", "Ti3 0.51 -0.62 -2.02", "H 0.09 -0.32 2.03", "H 0.65 -1.66 1.01", "H 1.68 -0.22 1.22", "H 0.01 0.98 0.04", "F -0.03 2.59 -0.54", "O -0.53 0.79 -2.38", "F -0.64 -1.93 -1.12", "F 2.08 0.14 -1.13", "O -0.54 -1.58 -3.57", "O 1.74 0.08 -3.58", "O 1.75 -2.30 -2.28", "F -2.50 1.02 -0.51", "Ti -1.80 -2.45 -2.58", "Ti 2.96 1.04 -2.61", "Ti -0.16 2.84 -2.35", "F 1.29 -4.24 -0.49", "O -2.91 -0.93 -2.38", "O 1.86 2.56 -2.42", "Ti -2.57 1.05 -2.27", "F 3.75 -2.45 -0.49"]}, "run_times": ["the ground state of a slab in VASP, in PBEsol and then r²SCAN, with its answer to a field (138 atoms): 1,939 s on 16 vCPUs (AMD EPYC).", "the ground state of a slab in VASP, in PBEsol and then r²SCAN and then HSE06 (138 atoms): 5,699 s on 16 vCPUs (AMD EPYC).", "a core hole of a slab in VASP, in PBEsol and then r²SCAN, 3 runs (138 atoms): 857 to 1,138 s each on 16 vCPUs (AMD EPYC).", "a core hole of a slab in VASP, in PBEsol and then r²SCAN and then HSE06, 3 runs (138 atoms): 3,186 to 3,824 s each on 16 vCPUs (AMD EPYC)."]}